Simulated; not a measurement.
{"formula": "CaSc5Se6", "space_group": "C2/m", "property": "electric field gradients and quadrupole couplings", "method": {"name": "r²SCAN", "program": "dft", "known_error": "In our tests on 74 crystals, 83 quadrupole couplings of various elements lay typically 10% from the measured ones, and within 25% four times in five, though small ones can be far off."}, "notes": ["The gradients are for atoms at rest. Vzz is the tensor's principal value of largest size. A coupling is the size of eQVzz/h, for the isotope's tabulated quadrupole moment Q (Stone, IAEA, INDC(NDS)-0833, 2021). A site's number counts its element's sites in the structure's order."], "caution": "Some of these results are doubtful; see the notes after them.", "values": {"sites": {"Ca": {"Vzz_1e21_V_per_m2": -0.2, "asymmetry": 0.06, "isotope": "43Ca", "quadrupole_coupling_size_MHz": 0.198, "highest_NQR_line_MHz": 0.043}, "Sc1": {"Vzz_1e21_V_per_m2": -1.62, "asymmetry": 0.11, "Vzz_axis": "towards a neighbouring Se", "isotope": "45Sc", "quadrupole_coupling_size_MHz": 8.6, "highest_NQR_line_MHz": 1.84}, "Sc2": {"Vzz_1e21_V_per_m2": 0.22, "asymmetry": 0.14, "Vzz_axis": "at 79° to its shortest bond (to Se)", "isotope": "45Sc", "quadrupole_coupling_size_MHz": 1.19, "highest_NQR_line_MHz": 0.254}, "Sc3": {"Vzz_1e21_V_per_m2": 0.87, "asymmetry": 0.07, "Vzz_axis": "towards a neighbouring Se", "isotope": "45Sc", "quadrupole_coupling_size_MHz": 4.61, "highest_NQR_line_MHz": 0.988}, "Se1": {"Vzz_1e21_V_per_m2": -2.42, "asymmetry": 0.26}, "Se2": {"Vzz_1e21_V_per_m2": -3.16, "asymmetry": 0.19}}}, "structure": {"cell": {"a": 6.76, "b": 11.714, "c": 6.784, "beta": 109.5}, "sites": [["Ca", "2a", 0, 0, 0], ["Sc", "2d", 0, 0.5, 0.5], ["Sc", "4g", 0, 0.3345, 0], ["Sc", "4h", 0, 0.1594, 0.5], ["Se", "4i", 0.258, 0, 0.7487], ["Se", "8j", 0.2434, 0.3284, 0.7427]], "relaxed_in": "r²SCAN", "starting_structure": "a calculated one from the Alexandria database"}, "ground_state": {"method": "r²SCAN", "program": "dft", "energy_above_hull_meV_per_atom": 51, "magnetic_order": "none"}, "notes_on_the_results": {"notes": ["At Sc2, a coarser mesh of k-points changes the gradient by 6%.", "At Ca, Se1 and Se2, a coarser mesh of k-points may change the gradient by up to a quarter, or by 0.04 × 10²¹ V/m² where it is small."]}, "run_times": {"this_property": ["r²SCAN single point with electric field gradients, 2 runs (12 atoms): 12 s (360 k-points) and 30 s (768 k-points) on 16 vCPUs (AMD EPYC)."]}}